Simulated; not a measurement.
{"formula": "Sr4Cr3O10", "space_group": "Cmce", "property": "magnetic ground state among collinear orders", "method": {"name": "r²SCAN+U (U = 1 eV on Cr)", "program": "dft", "known_error": "On oxides and halides with a U in our tests, it told rightly whether a magnet has a net moment or is an antiferromagnet in 158 of 184, missed measured ordered moments by 0.3 μB on average, and gave an order to 10 of 11 that really have none. Its competing phases and elements may have used any of our builds. Put on one zero, their energies agreed within 0.13 meV per atom in nine of ten, but about one magnetic run in fifty ended in another state."}, "notes": ["The moments are spins alone, and a site's is that within a sphere whose radius is about 0.4 of its atom's shortest bond.", "A label such as Cr1 counts that element's sites, in the structure's order.", "With a U, an order of the d orbitals can distort a crystal far more than it really does."], "caution": "Some of these results are doubtful; see the notes after them.", "values": {"magnetic_order": "antiferromagnetic", "kind_of_order_is_decided_in_this_method": true, "net_moment_μB_per_formula_unit": 0.0, "site_moments_μB": {"Cr1": [1.62, -1.62], "Cr2": [1.65, -1.65], "O1": [0.05, -0.05], "O2": [0.03, -0.03]}, "list_of_orders_from_another_structure_or_filling": [{"order": "an order that has the ground state's share of opposed spins among its nearest pairs (spins opposed in none of the Cr1–Cr2 pairs at 3.78 Å, all of the Cr1–Cr1 pairs at 3.86 Å, all of the Cr2–Cr2 pairs at 3.86 Å and half at 6.66 Å)", "energy_meV_per_magnetic_atom": -65}, {"order": "spins opposed in none of the Cr1–Cr2 pairs at 3.78 Å, half of the Cr1–Cr1 pairs at 3.86 Å, half of the Cr2–Cr2 pairs at 3.86 Å and half at 6.66 Å", "energy_meV_per_magnetic_atom": -38}, {"order": "spins opposed in all of the Cr1–Cr2 pairs at 3.78 Å, all of the Cr1–Cr1 pairs at 3.86 Å, all of the Cr2–Cr2 pairs at 3.86 Å and half at 6.66 Å", "energy_meV_per_magnetic_atom": -28}, {"order": "parallel spins", "energy_meV_per_magnetic_atom": 0}]}, "structure": {"cell": {"a": 27.381, "b": 5.444, "c": 5.444}, "sites": [["Sr", "8d", 0.2994, 0, 0], ["Sr", "8d", 0.4323, 0, 0], ["Cr", "4a", 0, 0, 0], ["Cr", "8d", 0.1386, 0, 0], ["O", "8d", 0.0686, 0, 0], ["O", "8d", 0.2076, 0, 0], ["O", "8f", 0, 0.2453, 0.2454], ["O", "16g", 0.1377, 0.2447, 0.7551]], "relaxed_in": "r²SCAN+U (U = 1 eV on Cr)", "starting_structure": "a calculated one from the Open Quantum Materials Database"}, "ground_state": {"method": "r²SCAN+U", "program": "dft", "energy_above_hull_meV_per_atom": 13}, "notes_on_the_results": {"notes": ["By their coarse meshes of k-points, the list's energies can be several meV off.", "The runs in the list of orders may have had another structure, spin state or filling of the orbitals than the ground state, so their energies needn't measure the coupling of its spins.", "The crystal's structure is within 0.1 Å of space group I4/mmm.", "The starting structure has space group I4/mmm with 17 atoms in the primitive cell.", "Spins are parallel out to 3.80 Å, and opposed in all of the Cr1–Cr1 pairs at 3.85 Å and in all of the Cr2–Cr2 pairs at 3.85 Å. The spins form alternating (001) layers, 2.7 Å apart. In the usual tetragonal axes of the undistorted crystal, they are (110) layers. The pairs that O bridges at over 140° are Cr–O–Cr at 3.80 Å (180°), all parallel; and Cr–O–Cr at 3.85 Å (178 to 180°), all opposed.", "This is the lowest state found from 15 collinear starts and from another calculation's result. The list's distances and energies, per Cr, are from rougher runs with fewer k-points, on the structure to which parallel spins first relaxed. With the two compared states relaxed and with the full k-points, this state lies 49 meV per Cr below parallel spins. The two may differ in their structure, moments or orbitals as well as their order, so that needn't be a coupling of the spins, and the lead may be smaller. The list leaves out further states. In the list, the states at −28 and 0 are metals.", "Parallel spins end 61 meV per Cr lower from a later start than from an earlier one, which may come from another structure, other moments or another filling of the orbitals.", "The electrons with a U may settle in several states, and this is the lowest that a search found in this cell. The orbitals with a U have less symmetry than the starting structure, and the atoms were free to follow.", "In our tests on oxides of tetravalent or pentavalent Cr, so narrow a gap in r²SCAN with a U was typically a quarter of HSE06's. So it may be several times too narrow, though the only one that we could set against measurement was too wide.", "The search for the ground state also went on from the structure and moments of another calculation of this crystal, which had ended lower than its usual starts, and whose times aren't counted here."]}}